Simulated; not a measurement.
{"formula": "Ba4ZrO6", "space_group": "R-3c", "property": "electronic permittivity and Born charges", "method": {"name": "HSE06 perturbation theory, with the ions held, on the structure from r²SCAN", "program": "dft", "known_error": "In our tests of HSE06 on 19 crystals without moments, the electronic permittivity was typically 2% from the measured one, and at worst 35% too low."}, "notes": ["The indices and the reflectance, at normal incidence, hold well below the gap and above the vibrations, and the polarisability is by Clausius and Mossotti's relation. A single permittivity is a mean over directions, and the single index and the reflectance follow from the mean electronic permittivity. The principal indices are listed lowest first, and the birefringence is their spread.", "Tensors have x along a and y in the plane of a and b, and a Born tensor is that of the atom at its site's listed position, with a row for each direction of the field. An element's sites are numbered in the structure's order.", "The structure's stability wasn't tested in HSE06.", "The remaining notes are on the crystal's structure and ground state.", "The gap in r²SCAN is typically 20 to 30% too narrow, by our tests."], "structure": {"cell": {"a": 10.412, "c": 12.926}, "sites": [["Ba", "6a", 0, 0, 0.25], ["Ba", "18e", 0.3611, 0, 0.25], ["Zr", "6b", 0, 0, 0], ["O", "36f", 0.0234, 0.1772, 0.4036]], "relaxed_in": "r²SCAN", "starting_structure": "a calculated one from the Materials Project"}, "values": {"electronic_permittivity": 3.83, "refractive_index": 1.96, "principal_refractive_indices": [1.94, 1.94, 1.988], "birefringence": 0.049, "reflectance_below_the_gap": 0.105, "electronic_polarisability_Å3_per_formula_unit": 23.4, "electronic_permittivity_tensor": [[3.76, 0, 0], [0, 3.76, 0], [0, 0, 3.95]], "born_charges_e": [{"site": "Ba1", "mean": 2.69, "tensor": [[2.0, 0, 0], [0, 2.0, 0], [0, 0, 4.05]]}, {"site": "Ba2", "mean": 2.68, "tensor": [[2.53, 0, 0], [0, 3.02, 0.45], [0, 0.38, 2.48]]}, {"site": "Zr", "mean": 4.94, "tensor": [[4.77, -0.04, 0], [0.04, 4.77, 0], [0, 0, 5.28]]}, {"site": "O", "mean": -2.61, "tensor": [[-2.25, 0.33, -0.24], [0.32, -2.78, 0.43], [-0.18, 0.37, -2.8]]}]}, "ground_state": {"method": "r²SCAN", "program": "dft", "energy_above_hull_meV_per_atom": 53, "magnetic_order": "none"}, "run_times": {"this_property": ["HSE06 single point (22 atoms, 2×2×2 k-mesh): 12 s on 16 vCPUs (AMD EPYC).", "HSE06 DFPT permittivity and Born charges with their ground state (22 atoms, 2×2×2 k-mesh, further k-points of its own for the field's response): 70 s on 16 vCPUs (AMD EPYC).", "Together these used 22 vCPU-minutes."]}}